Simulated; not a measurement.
{"formula": "KNaIn2Br4", "space_group": "P2/m", "property": "Bader charges", "method": {"name": "r²SCAN+rVV10, with Bader's analysis of the density", "program": "our DFT code", "known_error": "In our tests on over 100 crystals, our DFT code's and VASP's mean charges of an element differed by 0.01 e in the median, and by about 0.3 e at most, in perchlorates, where our DFT code's match a calculation with all the electrons."}, "notes": ["A Bader charge is not an oxidation state: in a salt it's usually smaller, and in an alloy it also counts how the atoms share the space.", "Our own script averages the atoms' charges, and gives any maximum of the density on a bond between two like atoms of a non-metal or metalloid to those atoms.", "The remaining notes are on the crystal's structure and ground state.", "The gap of a halide in r²SCAN+rVV10 is typically 25 to 35% too narrow, by our tests."], "structure": {"cell": {"a": 7.746, "b": 4.46, "c": 8.05, "beta": 108.58}, "sites": [["K", "1a", 0, 0, 0], ["Na", "1e", 0.5, 0.5, 0], ["In", "1f", 0, 0.5, 0.5], ["In", "1g", 0.5, 0, 0.5], ["Br", "2m", 0.2701, 0, 0.7739], ["Br", "2n", 0.2586, 0.5, 0.2333]], "relaxed_in": "r²SCAN+rVV10", "starting_structure": "a calculated one from the Alexandria database"}, "values": {"mean_charges_e": {"K": 0.82, "Na": 0.88, "In": 0.72, "Br": -0.79}, "mean_basin_volumes_Å3": {"K": 20.6, "Na": 10.4, "In": 31.8, "Br": 42.2}}, "ground_state": {"method": "r²SCAN+rVV10", "program": "our DFT code", "energy_above_hull_meV_per_atom": 60, "magnetic_order": "none"}, "run_times": {"this_property": ["Our DFT code, r²SCAN+rVV10 single point with Bader charges (8 atoms, 144 k-points): 29 s on 4 vCPUs (Intel Xeon)."]}}